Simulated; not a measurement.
{"formula": "BaScSe2F", "space_group": "P4/mmm", "property": "dielectric response", "method": {"name": "r²SCAN perturbation theory, at 0 K", "program": "dft"}, "notes": ["In our tests on crystals that have gaps under 1.5 eV and no Pb or Bi, the electronic permittivity was up to 40% off.", "The indices and the reflectance, at normal incidence, hold well below the gap and above the vibrations, and the polarisability is by Clausius and Mossotti's relation. A single permittivity is a mean over directions, and the single index and the reflectance follow from the mean electronic permittivity. The principal indices are listed lowest first, and the birefringence is their spread.", "Tensors have x along a and y in the plane of a and b, and a Born tensor is that of the atom at its site's listed position, with a row for each direction of the field.", "The listed frequencies are harmonic, at Γ and transverse, with each degenerate set given once. Stability away from Γ wasn't calculated.", "The remaining notes are on the crystal's structure and ground state.", "The gap in r²SCAN is typically 20 to 30% too narrow, by our tests."], "caution": "Some of these results are doubtful; see the notes after them.", "structure": {"cell": {"a": 5.359, "c": 4.164}, "sites": [["Ba", "1a", 0, 0, 0], ["Sc", "1d", 0.5, 0.5, 0.5], ["Se", "2e", 0, 0.5, 0.5], ["F", "1c", 0.5, 0.5, 0]], "relaxed_in": "r²SCAN", "starting_structure": "a calculated one from the Alexandria database"}, "values": {"static_permittivity": 22.3, "electronic_permittivity": 6.1, "ionic_permittivity": 16.2, "refractive_index": 2.47, "principal_refractive_indices": [2.113, 2.629, 2.629], "birefringence": 0.516, "reflectance_below_the_gap": 0.179, "electronic_polarisability_Å3_per_formula_unit": 18.0, "static_permittivity_tensor": [[26.7, 0, 0], [0, 26.7, 0], [0, 0, 13.5]], "electronic_permittivity_tensor": [[6.91, 0, 0], [0, 6.91, 0], [0, 0, 4.47]], "born_charges_e": [{"site": "Ba", "mean": 2.72, "tensor": [[2.63, 0, 0], [0, 2.63, 0], [0, 0, 2.91]]}, {"site": "Sc", "mean": 4.59, "tensor": [[5.31, 0, 0], [0, 5.31, 0], [0, 0, 3.15]]}, {"site": "Se", "mean": -2.75, "tensor": [[-4.16, 0, 0], [0, -2.56, 0], [0, 0, -1.52]]}, {"site": "F", "mean": -1.82, "tensor": [[-1.22, 0, 0], [0, -1.22, 0], [0, 0, -3.01]]}], "infrared_active_frequencies_cm-1": [63, 89, 115, 121, 178, 209, 356], "permittivity_that_each_adds": [2.0, 1.41, 4.6, 0.91, 5.41, 1.17, 0.69], "other_optical_frequencies_cm-1": [81], "highest_polar_longitudinal_frequency_cm-1": 438}, "ground_state": {"method": "r²SCAN", "program": "dft", "energy_above_hull_meV_per_atom": 4, "magnetic_order": "none"}, "notes_on_the_results": {"notes": ["The k-mesh may be coarse for the vibrations. It wasn't refined further, since a small error in their forces would change the static permittivity by under 4%.", "Of the 16.2 that the ions add to the mean permittivity, 5.41 comes from the vibration at 178 cm⁻¹ (kinetic energy 56% Sc and 42% F), 4.60 from that at 115 cm⁻¹ (73% Se and 19% Ba) and 2.00 from that at 63 cm⁻¹ (41% Ba, 24% Se, 22% F and 13% Sc). The polar vibrations' mean frequency, weighted by what each adds and taken over inverse squares, is 112 cm⁻¹.", "The lowest optical vibration's kinetic energy is 41% Ba, 24% Se, 22% F and 13% Sc, and the highest one's 81% F and 18% Sc.", "The structure's symmetry forbids piezoelectricity."], "on_the_method": {"known_error": "In our tests against measurements, in r²SCAN, electronic permittivities over 5, in transition metals' compounds, were typically 16% too high (12 crystals), and static ones from 20 to 40 were 16% off (20, mostly measured at room temperature)."}}, "run_times": {"this_property": ["r²SCAN DFPT Γ-point phonons, permittivity and Born charges with their ground state (5 atoms, 175 k-points, 640-point k-mesh for the density and further k-points of its own for the field's response): 34 s on 16 vCPUs (AMD EPYC)."]}}